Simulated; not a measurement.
{"title": "Ni dissolved in Rh", "series": ["Guests in Rh, on the host's site", "Ni in elemental metals, on the host's site"], "method": "Plane-wave PAW DFT in our DFT code, in a neutral periodic cell of the ideal crystal, of fixed size, at 0 K, with no zero-point energy or spin–orbit coupling. The learned potential PET-OMat-S 1.0 proposed starting structures, and gives none of the values. r²SCAN relaxed them with quicker settings: a 2×2×2 k-mesh, a smearing of 0.2 eV, coarser grids, larger cores for a host's late metals, and plane waves that fade out around 390 eV. r²SCAN's energies are single points at those structures, on a 6×6×6 mesh (interpolated from a coarser one) with that cutoff at 510 eV and a search for lower electronic and magnetic states, and are extrapolated from a smearing of 0.1 eV to none. PBEsol, RPBE and optB86b-vdW gave single points on the coarse mesh, with spin only where r²SCAN has moments and with those structures stretched to each one's own lattice, and take r²SCAN's correction for the mesh.", "definitions": "A solution energy is that of putting one guest atom in the crystal, and is positive where that costs energy. The guest comes from face-centred cubic Ni, whose atoms' moments, in μB, are 0.7 in r²SCAN, 0.6 in PBEsol, 0.7 in RPBE and 0.6 in optB86b-vdW. A removed host atom joins the host. A relaxation volume is by how much the defect would swell a free crystal, from the cell's pressure. The strain energy is roughly what that swelling would take off the solution energy, and hasn't been taken off. A route's highest saddle includes the making of any vacancy, and so is its activation energy in equilibrium, along its easiest direction. Routes and sites that aren't listed aren't compared, and may be lower.", "known_errors": "These solution energies haven't been checked against measurements. In metals, solutes' activation energies by vacancies were on average 6% off the measured ones, and their differences 74%. That misses our mark for the differences. In tests, a final mesh 1.6 times as dense moved 9 solution energies by 0.03 eV on average (0.9% of their size, and 0.06 eV at most). Cells of twice the size moved 15 solution energies by 0.05 eV on average (1.4% of their size, and 0.19 eV at most). VASP in our DFT code's place moved 9 solution energies by 0.01 eV on average (0.3% of their size, and 0.03 eV at most).", "host": {"name": "Rh", "structure": "face-centred cubic", "space_group": "Fm-3m (225)", "r²SCAN lattice constants, Å": [3.801, 3.801, 3.801], "r²SCAN bulk modulus, GPa": 280, "supercell": "108 sites, at least 11.4 Å from their images"}, "sites": {"on the Rh site": {"solution energy, eV": {"r²SCAN": 0.25, "PBEsol": 0.27, "RPBE": 0.22, "optB86b-vdW": 0.26}, "agreement": "r²SCAN, PBEsol, RPBE and optB86b-vdW put it from 0.22 to 0.27 eV, a spread of 20% of r²SCAN's value.", "in r²SCAN": {"guest's nearest atoms' distances, Å": {"Rh": [2.67, 2.67, 2.67, 2.67, 2.67, 2.67, 2.67, 2.67, 2.67, 2.67, 2.67, 2.67]}, "guest's Bader charge, e": 0.27, "guest's Bader volume, Å³": 10.5, "guest's moment, μB": 0.88, "relaxation volume, Å³": -2.3, "those distances in the perfect crystal, Å": {"Rh": [2.69, 2.69, 2.69, 2.69, 2.69, 2.69, 2.69, 2.69, 2.69, 2.69, 2.69, 2.69]}, "guest's distance from the site, Å": 0.0, "largest move of a host atom, Å": 0.02, "strain energy of the fixed cell, eV": 0.0, "atoms around the guest (x y z from it, Å)": "Rh -1.89 0.00 1.89; Rh -1.89 -1.89 0.00; Rh 0.00 -1.89 1.89; Rh -1.89 1.89 0.00; Rh 0.00 1.89 1.89; Rh -1.89 0.00 -1.89; Rh 1.89 0.00 1.89; Rh 0.00 -1.89 -1.89; Rh 1.89 1.89 0.00; Rh 1.89 -1.89 0.00; Rh 1.89 0.00 -1.89; Rh 0.00 1.89 -1.89"}}}, "compared": {"each route's highest saddle over the guest on its lowest site, eV": {"by vacancies": {"r²SCAN": 3.46, "PBEsol": 3.92, "RPBE": 3.21, "optB86b-vdW": 3.63}}}, "run_times": ["r²SCAN relaxation of the perfect supercell, in our DFT code (108 atoms): 53 s on 16 vCPUs (AMD EPYC).", "r²SCAN single points at the full cutoff, on the fine mesh with a search for lower electronic states, and on the coarse mesh, in our DFT code, 2 runs (108 atoms): 780 to 1,298 s each on 16 vCPUs (AMD EPYC).", "single points in PBEsol, RPBE, optB86b-vdW, in our DFT code, 2 runs (108 atoms): 187 to 2,996 s each on 8 vCPUs (AMD EPYC).", "relaxations of a reference crystal or molecule in each functional, in our DFT code, 4 runs (1 atoms): 7 to 18 s each on 8 vCPUs (AMD EPYC).", "a search for single sites' forms with the learned potential PET-OMat-S 1.0, which only proposes structures (108 atoms): 41 s on 4 vCPUs (AMD EPYC).", "r²SCAN relaxations of one site, in our DFT code (108 atoms): 240 s on 8 vCPUs (AMD EPYC)."]}